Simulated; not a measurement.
{"formula": "Rb3Sr2UTe6", "space_group": "C2/m", "property": "effective masses", "method": {"name": "r²SCAN+rVV10 without spin–orbit coupling or phonons, as the bare bands' conductivity masses, averaged over each edge's carriers at 300 K", "program": "The DFT code and BoltzTraP2 26.3.1"}, "notes": ["A carrier's mass is the harmonic mean over directions.", "The distance to the next band is the least at one k-point, among the states within 0.1 eV of the edge.", "The masses are averaged over magnetic domains.", "The moments are held in their order, which a real crystal may have lost at 300 K. Another order, even of nearly the same energy, can halve or double a heavy mass.", "In reality an actinide's 5f bands are much changed by spin–orbit coupling and by correlation, which are left out, so the figures for any edge that is made of them are only a rough guide.", "The remaining notes are on the crystal's structure and ground state.", "A partly filled 5f shell has several states in r²SCAN, and a calculation can end in one that is up to 0.1 eV per atom above the lowest, with another gap and another ranking of the magnetic orders.", "The ground state's moments on uranium are the spins alone, without the orbital moments that spin–orbit coupling brings. The real moments on uranium, and their order, may be quite different, or they may vanish.", "With moments on an open 5f shell, the gap in r²SCAN+rVV10 was typically one to two thirds of HSE06's in our tests, both without spin–orbit coupling, which may narrow them.", "r²SCAN+rVV10 can choose the wrong magnetic order, or give one to a crystal that really has none."], "caution": "Some of these results are doubtful; see the notes after them.", "values": {"electron_mass_mₑ": 4.3, "electron_masses_by_direction_mₑ": {"along b": 2.3, "at 4° from a": 5.8, "at 4° from the normal to the ab plane": 12}, "electron_density_of_states_mass_mₑ": 4.9, "effective_density_of_conduction_states_at_300_K_per_cm3": 2.7e+20, "distance_to_the_next_conduction_band_of_its_spin_eV": 0.0, "hole_mass_mₑ": 3.9, "hole_masses_by_direction_mₑ": {"at 6° from the normal to the bc plane": 2.7, "along b": 3.1, "at 6° from c": 12}, "hole_density_of_states_mass_mₑ": 5.5, "effective_density_of_valence_states_at_300_K_per_cm3": 3.2e+20, "distance_to_the_next_valence_band_of_its_spin_eV": 0.0}, "structure": {"cell": {"a": 8.129, "b": 14.054, "c": 8.801, "beta": 107.92}, "sites": [["Rb", "2a", 0, 0, 0], ["Rb", "4g", 0, 0.3245, 0], ["Sr", "4h", 0, 0.1655, 0.5], ["U", "2d", 0, 0.5, 0.5], ["Te", "4i", 0.2668, 0, 0.7098], ["Te", "8j", 0.2214, 0.347, 0.7063]], "relaxed_in": "r²SCAN+rVV10", "starting_structure": "a calculated one from the Alexandria database"}, "ground_state": {"method": "r²SCAN+rVV10", "program": "dft", "energy_above_hull_meV_per_atom": 0, "magnetic_order": "antiferromagnetic"}, "notes_on_the_results": {"notes": ["The magnetic cell is twice as large as the crystal's primitive cell. That folds the bands, so the next band can be the same one, brought from another wavevector.", "A check of the slopes at some points suggests that the interpolation makes the holes about 8% too heavy."], "on_the_method": {"known_error": "We have no test on magnets or on bands as narrow as its electrons' and holes', whose masses depend strongly on the functional, and whose real carriers often hop as small polarons."}}, "run_times": {"this_property": ["r²SCAN+rVV10 single point with band energies, 5 runs (24 atoms, 48 k-points, spin-polarised): from 2.0 min (bands at 267 k-points) to 8.7 min (bands at 320 k-points) on 16 vCPUs, summing to 27 min.", "BoltzTraP2, band interpolation and Boltzmann transport (24 atoms, 28 bands, 551 irreducible k-points): 7 s on 4 vCPUs (AMD EPYC).", "Together these used 7.3 vCPU-hours."]}}